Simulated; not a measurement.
{"formula": "Y7Pd2Se2", "space_group": "Imm2", "property": "surface energy and work function", "of": {"face": "(0 1 0)", "terminations": ["Y, with Y at 0.24 Å and Y at 1.00 Å beneath it as cut", "YSe2, with Y at 1.83 Å beneath it as cut"]}, "method": {"name": "r²SCAN on a slab", "program": "dft", "known_error": "In our r²SCAN tests on four faces of Fe and Ni, work functions were 0.25 to 1.0 eV too low, and Fe's mean surface energy matched measurement; other magnets' are untested."}, "notes": ["The slab was started in the crystal's magnetic order, and no other was tried at the face.", "The surface stress is rough: in our test on one face of a metal, it went from 0.8 to 1.9 N/m with the mesh and the thickness.", "The cut breaks 16.2 Y–Se (2.99 to 3.13 Å), 13.5 Y–Y (3.59 to 3.70 Å) and 2.7 Y–Pd (3.78 Å) bonds per nm², for the two new faces together.", "The slab's two sides differ, so its energy and stress are their means, and any pair of numbers is in the order of the terminations.", "The slab is bare and stoichiometric. A learned potential (PET-OMat) chose its cut and starting positions, from which r²SCAN relaxed it, with its middle held. A reconstruction may have been missed, and no other thickness was tried."], "caution": "The crystal's structure or ground state is in some doubt; see the notes after the results.", "values": {"mean_surface_energy_J_per_m2": 0.85, "work_function_eV": [3.37, 3.2], "mean_tensile_surface_stress_averaged_over_directions_N_per_m": 0.7, "outer_atoms_move_out_from_slab_middle_A": [{"Y": 0.07}, {"Y": -0.21, "Se": {"least": -0.2, "greatest": -0.02}}]}, "structure": {"cell": {"a": 3.881, "b": 15.317, "c": 9.543}, "sites": [["Y", "2a", 0, 0, 0], ["Y", "4d", 0, 0.1195, 0.4048], ["Y", "4d", 0, 0.3151, 0.6105], ["Y", "4d", 0, 0.3651, 0.2513], ["Pd", "4d", 0, 0.2406, 0.9129], ["Se", "2a", 0, 0, 0.6523], ["Se", "2b", 0, 0.5, 0.7506]], "relaxed_in": "r²SCAN", "starting_structure": "a calculated one, made by putting other elements into a structure from the Materials Project or the Crystallography Open Database and relaxing it with the learned potential PET-OMat", "slab": {"atoms": 22, "thickness_A": 15.3, "surface_cell": {"a": 3.88, "b": 9.54, "gamma": 90.0}}}, "ground_state": {"method": "r²SCAN", "program": "dft", "energy_above_hull_meV_per_atom": 22, "magnetic_order": "ferromagnetic", "kind_of_order_is_decided_in_this_method": false}, "notes_on_the_results": {"notes": ["Another cut of this face gives 0.85 J/m².", "The remaining notes are on the crystal's structure and ground state.", "The magnetic order is undecided, since the lowest states are too close to rank with confidence. DFT often gives a metal weak moments that the real one lacks, so this one's may not be real."]}, "run_times": {"this_property": ["The learned potential PET-OMat, first guess at the structure, which DFT may not use (11 atoms): 7 s on 4 vCPUs (AMD EPYC).", "The learned potential PET-OMat, screening and relaxations of candidate slabs, 3 runs (at most 96 atoms): from 27 s (1 face) to 4.4 min (15 faces) on 16 vCPUs, summing to 5.8 min.", "r²SCAN relaxation in a fixed cell, 4 runs (spin-polarised, cell with vacuum): from 5.3 min (22 atoms, 40 k-points, 5 steps) to 17 min (66 atoms, 12 k-points, 7 steps) on 16 vCPUs, summing to 40 min.", "r²SCAN single point, 8 runs (spin-polarised): from 2.4 min (22 atoms, 84 k-points, cell with vacuum) to 11 min (11 atoms, 816 k-points) on 16 vCPUs, summing to 52 min.", "Together these used 26 vCPU-hours.", "These runs were for 4 cuts of its faces together."]}}